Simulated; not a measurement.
{"formula": "CaZnSiO4·H2O", "space_group": "Cc", "property": "second-order optical susceptibility", "method": {"name": "r²SCAN perturbation theory to third order, for the electrons at low frequency with the ions held", "program": "The DFT code, with our own scripts for the figures over directions", "known_error": "In our tests on 17 crystals with gaps over 1.5 eV in r²SCAN, a main entry was typically 15% from the one measured with infrared light and at worst 3 times it, in NaNO₂, and small entries were far rougher."}, "notes": ["The response has local fields but no excitons, and keeps r²SCAN's own gap, which is about 4.3 eV on its k-mesh, though a mesh can miss the band edges.", "d is half of χ⁽²⁾, in Voigt's notation with x along a, y along b and z normal to both. Symmetry, and Kleinman's at low frequency, gives the entries that aren't listed, and all change sign in the inverted crystal.", "A powder's d is Kurtz and Perry's root mean square over orientations, which ignores phase matching. The largest d is a size, without its sign.", "Miller's ratio is the powder's d over the cube of the mean linear susceptibility.", "The groups that contain hydrogen are held in one orientation here. In a real crystal such groups often turn or are disordered, which can average their share of the effect away.", "r²SCAN can make the gap of an oxide of Zn far too narrow and the electrons' response too large, as in our tests it made ZnO's d₃₃ three times what Zu et al. (arXiv:2304.14532) measured.", "The remaining notes are on the crystal's structure and ground state.", "The gap in r²SCAN is typically 20 to 30% too narrow, by our tests."], "values": {"powder_d_pm_per_V": 0.57, "largest_d_with_pump_and_harmonic_polarised_alike_pm_per_V": 0.84, "light_polarised_for_that_d": "at θ = 58° from z and φ = 95° from x", "d_pm_per_V": {"d32": -0.77, "d31": 0.51, "d33": 0.32, "d12": 0.17, "d13": -0.07, "d11": 0.05}, "refractive_indices_for_light_polarised": {"at θ = 86° from z and φ = 0° from x": 1.687, "at θ = 4° from z and φ = 180° from x": 1.691, "along b": 1.692}, "miller_ratio_pm_per_V": 0.09}, "measured": ["Measured: refractive index 1.667 (clinohedrite, at 589 nm, single value for biaxial crystal)."], "structure": {"cell": {"a": 5.111, "b": 15.859, "c": 5.413, "beta": 103.27}, "sites": [["Ca", "4a", 0, 0.0726, 0], ["Zn", "4a", 0.1545, 0.2495, 0.3603], ["H", "4a", 0.2994, 0.0826, 0.5793], ["H", "4a", 0.4717, 0.0125, 0.7533], ["Si", "4a", 0.1647, 0.3619, 0.8788], ["O", "4a", 0.2563, 0.4547, 0.8063], ["O", "4a", 0.2809, 0.3405, 0.1774], ["O", "4a", 0.293, 0.0418, 0.7153], ["O", "4a", 0.2911, 0.2927, 0.7068], ["O", "4a", 0.3365, 0.1438, 0.3112]], "relaxed_in": "r²SCAN", "starting_structure": "a measured one from the Crystallography Open Database"}, "ground_state": {"method": "r²SCAN", "program": "dft", "energy_above_hull_meV_per_atom": 0, "magnetic_order": "none"}, "run_times": {"this_property": ["r²SCAN DFPT Raman tensors and χ⁽²⁾ with their ground state (20 atoms, 3×3×3 k-mesh, 100-point k-mesh for the density and further k-points of its own for the field's response): 47 s on 16 vCPUs (AMD EPYC)."]}}